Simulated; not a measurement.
{"step": "cyclo[C(CH3)CH2CH2CHCH]* → MeCpH* + H*", "abbreviations": {"MeCpH": "1-methylcyclopentadiene, C6H8"}, "face": "D0₂₃-ZrAl₃(110)", "about": "Part of a network of reactions for the thermal atomic layer deposition of ZrAl3 on itself. The slab was cut from the crystal at rev-vdW-DF2's lattice (a = 4.007, c = 17.296 Å), and is 8.6 Å thick, with its lowest 57% of atoms held and Al outermost. In rev-vdW-DF2 it had the lowest surface energy of 26 endings of 5 low-index faces that aren't polar, each in its smallest cell, at chemical potentials midway between those of the film's equilibria with its two neighbouring solids. In rev-vdW-DF2's tests of this slab with Cl, CO and an adatom, a finer k-mesh than the energies' moved an energy of adsorption by up to 0.03 eV (1.9%), a wider cell (where the site was the same) by 0.01 eV (0.7%), and more held layers by 0.05 eV (3.6%), where the percentages are of those energies' mean size. The film is taken to be this form of the crystal, though it may grow in another, or be amorphous.", "method": "Plane-wave PAW DFT in our DFT code. rev-vdW-DF2 made the structures and vibrations, from starts that learned potentials proposed, and r²SCAN+rVV10, optB88-vdW and RPBE are single points on those structures. optB88-vdW is close kin to rev-vdW-DF2, so their agreement shows little, and RPBE has no dispersion, so it binds large fragments too weakly. A star marks what is adsorbed. Each fragment is alone in its cell on a clean face, where a film that grows is crowded and rough. Energies are electronic, with no zero-point energy unless they say so. The slab is Al66Zr18, with its lowest 48 atoms held, in a cell of 1.47 nm² by 25 Å, with a dipole correction. Its k-mesh is 2×2 shifted for structures and 3×3 shifted for energies, which are extrapolated from a Gaussian smearing of 0.2 eV. Each energy had a search for lower electronic states. rev-vdW-DF2's also tested for a magnet, and the other methods have spin only where it found one. Wavenumbers are with the slab held still, so by the reduced mass the stretch of a bond to one of its atoms is too low, by up to about half where that atom is much the lighter. Reactants and products are each at their lowest found, and apart, from runs that aren't among those timed here. Atoms count as bonded within 1.22 times the sum of their covalent radii plus 0.1 Å, and hollows of different stacking aren't told apart.", "search": "The learned potential PET-MAD began 18 scans and 40 guesses with the bonds half made, and refined the lowest, which it also tried at 24 other places. Another learned potential climbed from 32 copies of the lowest tops. DFT tried 4 of the lowest paths, and a lower one may exist. Moves between sites and conformers are taken to be faster than the step. One calculator jumped between all these structures, which is the likely cause of any warning on its trajectory's energy.", "known_errors": ["Against 15 barriers of small molecules on Ru, Rh, Ir and NiAl, derived from measurements (three are those of functionals that match molecular beams, one of them RPBE), the mean absolute error was 0.41 eV (46% of the mean size) in rev-vdW-DF2, 0.50 (55%) in r²SCAN+rVV10, 0.35 (39%) in optB88-vdW and 0.16 (18%) in RPBE. On average rev-vdW-DF2 put the 7 from the gas 0.56 eV (77%) too low, the 5 splittings on the surface 0.29 eV (31%) too low and the 3 recombinations 0.28 eV (22%) too high. In rev-vdW-DF2, 29 differences between them of over 0.2 eV (0.87 on average) were 58% off, and 86% had the right sign. So rev-vdW-DF2 missed our pass mark (0.2 eV and 25%, with differences under 50% off and 85% right in sign). RPBE met it. Trends between faces are barely tested. No measured case had a halogen, a precursor or a large ligand, or was on Mo or a silicide.", "A random 162 steps were searched again on PET-MAD alone, about three times as hard and from another seed. In rev-vdW-DF2 its top was over 0.1 eV lower (about 14% of a typical barrier) in 24, and that much higher in 11. Only 10 of the lower ones were converged saddles that lead to the products, and those were at most 0.5 eV lower.", "As a test of the program alone, VASP made r²SCAN+rVV10 single points on the same structures for 1099 steps of smaller fragments without spin. Its barriers differed from our DFT code's by a mean 0.004 eV (0.6% of their mean size), and by at most 0.03."], "outcome": "The top is a saddle that was converged on DFT's forces, with a negative curvature along its mode. DFT relaxations from its two sides gave the structures before and after it. Those could stop at 0.05 eV/Å, so either may be a shelf and no true minimum.", "top_above_the_reactants_eV": {"rev-vdW-DF2": 1.18, "r²SCAN+rVV10": 1.26, "optB88-vdW": 1.26, "RPBE": 1.34, "range": "0.16 eV, 13% of their mean size (0.08 eV without RPBE)"}, "reaction_energy_eV": {"rev-vdW-DF2": 0.32, "r²SCAN+rVV10": 0.41, "optB88-vdW": 0.3, "RPBE": 0.42, "range": "0.12 eV, 33% of their mean size (0.11 eV without RPBE)", "signs": "agree"}, "rates": {"about": "By transition-state theory, at kT/h over the highest in free energy of the top and the two sides, with no tunnelling, diffusion or count of equivalent paths. Where two fragments meet, a constant is per site, and is to be multiplied by both coverages. The adsorbate's atoms vibrate harmonically on a rigid slab, with imaginary modes and those under 50 cm⁻¹ raised to that, which understates the entropy of what is loosely bound.", "°C": [200, 300, 400], "forward": {"rev-vdW-DF2_zero_point_change_to_the_top_eV": -0.2, "rev-vdW-DF2_prefactor_over_the_top_at_300_°C_per_s": "9.1e+12", "log10_rate_constant_per_s": {"rev-vdW-DF2": [2.4, 4.3, 5.7], "r²SCAN+rVV10": [1.6, 3.7, 5.1], "optB88-vdW": [1.6, 3.6, 5.1], "RPBE": [0.8, 3.0, 4.5], "range": [1.6, 1.3, 1.2], "range_without_RPBE": [0.8, 0.7, 0.6]}}, "backward": {"rev-vdW-DF2_zero_point_change_to_the_top_eV": -0.04, "rev-vdW-DF2_prefactor_over_the_top_at_300_°C_per_s": "2.3e+13", "log10_rate_constant_per_s": {"rev-vdW-DF2": [4.5, 6.1, 7.2], "r²SCAN+rVV10": [4.6, 6.2, 7.3], "optB88-vdW": [3.5, 5.3, 6.5], "RPBE": [3.9, 5.6, 6.8], "range": [1.1, 0.9, 0.8], "range_without_RPBE": [1.1, 0.9, 0.8]}}}, "in_rev-vdW-DF2": {"apart": {"cyclo[C(CH3)CH2CH2CHCH]*": "C to 1 Al (×2)", "MeCpH*": "C to 1 Al (×2)", "H*": "H to 2 Al"}, "along_the_path": {"before": {"eV_against_the_top_on_the_structures_mesh": -0.96, "parting_C10–H11_Å": 1.1, "bonded": "C to 1 Al (×2)"}, "top": {"eV_against_the_top_on_the_structures_mesh": 0.0, "parting_C10–H11_Å": 1.63, "bonded": "C to 1 Al (×2); H to 1 Al and 1 Zr"}, "after": {"eV_against_the_top_on_the_structures_mesh": -0.56, "parting_C10–H11_Å": 2.63, "bonded": "C to 1 Al (×3); H to 2 Al and 1 Zr"}}, "at_the_top": {"bonds_to_the_slab_Å": {"C5–Al(s)": [2.28], "C8–Al(s)": [2.42], "H11–Al(s)": [1.96], "H11–Zr(s)": [2.19]}, "own_bonds_Å": {"C1–C5": 1.51, "C5–C6": 1.42, "C6–C8": 1.42, "C8–C10": 1.42, "C5–C13": 1.53, "C10–C13": 1.51}, "bader_charge_e": -0.94, "bader_charges_e": {"C1": 0.03, "C5": -0.34, "C6": -0.09, "C8": -0.25, "C10": -0.07, "C13": 0.04}, "work_function_eV": {"clean": 4.21, "with_it": 3.65}, "d_band_centre_of_the_bonded_atoms_when_clean_eV": 1.24, "largest_move_of_a_slab_atom_Å": 0.11, "wavenumbers_cm-1": "834i 44 60 80 147 167 223 235 255 313 382 526 570 677 694 808 845 860 889 936 957 975 1005 1025 1050 1088 1120 1155 1221 1238 1329 1357 1368 1402 1423 1428 1449 2829 2891 2941 2952 2997 3089 3093 3116", "structure_Å": "C1 0.00 0.00 2.95; H2 1.05 0.01 2.62; H3 0.01 -0.09 4.05; H4 -0.45 0.97 2.69; C5 -0.76 -1.16 2.35; C6 -2.18 -1.22 2.37; H7 -2.83 -0.34 2.40; C8 -2.64 -2.56 2.36; H9 -3.67 -2.87 2.51; C10 -1.50 -3.40 2.24; H11 -1.18 -3.25 0.64; H12 -1.53 -4.49 2.32; C13 -0.28 -2.59 2.61; H14 0.63 -2.88 2.07; H15 -0.08 -2.70 3.70; Al(s) -0.89 -0.94 0.09; Al(s) -3.01 -3.01 0.01; Zr(s) -0.49 -3.44 -1.43"}}, "run_times": ["a search for a fragment's poses with the learned potential PET-MAD (99 atoms): 817 s on 16 vCPUs (AMD EPYC).", "a search for a step's saddles with the learned potential PET-MAD (99 atoms): 569 s on 16 vCPUs (AMD EPYC).", "rev-vdW-DF2 search for a saddle and its ends in our DFT code, with the learned potential PET-MAD choosing the steps, 2 runs (99 atoms): 405 to 828 s each on 16 vCPUs (AMD EPYC).", "rev-vdW-DF2 relaxation of a slab in our DFT code (84 atoms): 34 s on 16 vCPUs (Intel Xeon).", "rev-vdW-DF2 single point on a slab in our DFT code, with a search for lower electronic states, 3 runs (84 to 99 atoms): 63 to 769 s each on 16 vCPUs (AMD EPYC, Intel Xeon).", "r²SCAN+rVV10 single point on a slab in our DFT code, with a search for lower electronic states, 2 runs (84 to 99 atoms): 99 to 237 s each on 16 vCPUs (AMD EPYC, Intel Xeon).", "optB88-vdW single point on a slab in our DFT code, with a search for lower electronic states, 2 runs (84 to 99 atoms): 55 to 56 s each on 16 vCPUs (AMD EPYC).", "RPBE single point on a slab in our DFT code, with a search for lower electronic states, 2 runs (84 to 99 atoms): 31 to 32 s each on 16 vCPUs (AMD EPYC).", "searches for saddles and their ends with a learned potential, and not DFT (99 atoms): 29 s on one shared H100.", "rev-vdW-DF2 force constants of an adsorbate by finite differences in our DFT code, 3 runs (99 atoms): 401 to 492 s each on 16 vCPUs (AMD EPYC, Intel Xeon)."]}